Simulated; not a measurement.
{"formula": "Sc6WO12", "space_group": "R-3", "property": "barrier to an ion's migration", "of": {"ion": "Sc", "charge": 3, "mechanism": "vacancy", "path": "the easiest that leads in all three directions"}, "method": {"name": "r²SCAN in a supercell, on paths from nudged elastic bands in the learned potential PET-MAD", "program": "The DFT code, with UPET 0.3.1 and ASE 3.30 for the paths"}, "notes": ["The barrier is the least energy, above the lowest form of one isolated vacancy, at which the hops that were found join into one network in three directions. The energy to make the vacancy, its binding to other defects, and zero-point motion are left out.", "The supercell has 57 atoms and repeats every 8.7 Å, with the crystal's lattice held. The vacancy is made by removing Sc³⁺, against a uniform background charge, so no polaron goes with it. A real vacancy may take a lower charge than that.", "The potential's own values and the size corrections come from structures that the learned potential PET-MAD relaxed and DFT didn't. The potential was trained on r²SCAN, and has no notion of charge.", "Each energy has its own size correction, for the strain between the defect and its periodic copies, which the potential finds in a cell of 171 atoms. By a sum over point charges, the charge's interaction with its copies makes the barrier too high by about 1.7 eV divided by the static permittivity, which wasn't calculated.", "Fixed settings of the search for hops, unless a run says otherwise: BFGS relaxes the defect's forms to 0.015 eV/Å or for 150 steps, whichever comes first. A band starts with 5 to 9 images between its ends, and has springs of 1 eV/Å² and the improved tangent. FIRE moves it to 0.3 eV/Å or for 25 steps, and then, with its top image climbing and looser limits for the others, to 0.04 eV/Å or for 80 steps. A band that passes a resting place is split there. A top image that hasn't settled is then moved on its own, by BFGS. A hop is given up if its ends relax to other places, if over 0.12 eV/Å is left on its top image, or if an atom jumps over 2.2 Å between images. In a larger cell BFGS relaxes each form and saddle to 0.01 eV/Å or for 110 steps, with a saddle kept from moving along its band. Any band still running 120 minutes into the search is stopped, and so is any relaxation at 180 minutes.", "Fixed settings of DFT's correction of a hop: it takes up to 10 quasi-Newton steps, which start from the potential's force constants and move no atom over 0.2 Å. They end once the next is predicted to change the energy by under 0.02 eV, or 0.06 after the last that is allowed, and that change is added. A saddle whose first forces reach 0.15 eV/Å (rms) is also tested by a step off it, if any step is left.", "The values leave out spin–orbit coupling.", "The remaining notes are on the crystal's structure and ground state.", "In a wide-gap oxide of Ti, V, Nb, Ta, Mo or W, the gap in r²SCAN is typically 0 to 15% below the measured edge of absorption, by our tests."], "caution": "Some of these results are doubtful; see the notes after them.", "structure": {"cell": {"a": 9.242, "c": 8.728}, "sites": [["Sc", "18f", 0.0331, 0.2498, 0.639], ["W", "3a", 0, 0, 0], ["O", "18f", 0.0243, 0.1848, 0.8796], ["O", "18f", 0.0242, 0.2169, 0.3945]], "relaxed_in": "r²SCAN", "starting_structure": "a calculated one from the Materials Cloud three-dimensional crystals database, as copied in the data set Massive Atomic Diversity"}, "values": {"barrier_in_all_three_directions_eV": 2.28, "hops_calculated_in_DFT": [{"between": "two Sc sites", "length_Å": 3.35, "saddle_above_the_lowest_form_eV": 2.28}], "neighbours_of_the_moving_ion": {"at_the_limiting_saddle": "3 O at 1.93 to 2.07 Å", "nearest_other_atom_there": "O at 2.28 Å", "nearest_O_there_had_they_not_moved": "1.74 to 1.95 Å", "nearest_O_when_it_is_on_its_lattice_site": "6 at 2.04 to 2.21 Å"}, "size_correction_in_the_barrier_eV": 0.08, "by_the_learned_potential_alone": {"barrier_in_all_three_directions_eV": 2.21, "energies_along_the_limiting_hop_without_size_correction_eV": [0.02, 0.33, 1.44, 1.82, 1.92, 2.13, 1.58, 0.45, 0.02], "limiting_hop_bows_by_Å": 0.8}}, "ground_state": {"method": "r²SCAN", "program": "dft", "energy_above_hull_meV_per_atom": 0, "magnetic_order": "none"}, "notes_on_the_results": {"notes": ["The path also needs 1 other kind of hop, with a lower saddle, which this calculation left to the potential.", "On the potential's vacancy and saddle, r²SCAN found forces of 0.27 eV/Å (rms). Relaxing them in r²SCAN moved atoms by up to 0.11 Å. That took 2 steps for the vacancy and 3 steps for the saddle.", "The easiest path takes 2.28 eV, by a calculation that rests partly on structures which only the potential relaxed.", "In the supercell the potential has 2.13 eV for the saddle that limits its own easiest path, and on the same structures, with no atom moved, a second potential, PET-OMat, has 2.29 eV.", "The search follows a limited number of forms and hops, and can miss a lower path. Of 6 candidate hops, 4 were followed to a saddle."]}, "run_times": {"this_property": ["The learned potential PET-MAD, relaxations and nudged elastic bands for a vacancy's hops (56 atoms, at least 4 paths, minima and saddles relaxed again with 170 atoms): 6.7 min on 16 vCPUs (Intel Xeon).", "The learned potential PET-MAD, finite-difference Hessian to precondition DFT's steps, 2 runs (56 atoms): 38 to 43 s each on 4 vCPUs (AMD EPYC).", "r²SCAN single point, 8 runs (56 atoms, 1 k-point, charged cell): 9 to 14 s each on 4 vCPUs (AMD EPYC), summing to 95 s.", "Together these used 2.0 vCPU-hours."]}}